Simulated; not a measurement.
{"formula": "Ba2Eu2SbAsO", "space_group": "I4mm", "property": "relaxed structure and formation energy", "method": {"name": "r²SCAN+rVV10", "program": "dft"}, "notes": ["A learned potential took the relaxation's first steps, and DFT finished it. No distortion of lower symmetry was looked for, except any that an order of spins or orbitals brings, so the crystal may be unstable against one.", "The hull is built from a list of measured and predicted phases of these elements, in the same method. Most of those were relaxed by a learned potential and then loosely by DFT, which in a few left the potential's cell as it was.", "The states at the Fermi level are averaged over about 0.1 eV.", "A label such as Ba1 counts that element's sites, in the structure's order.", "Our list of phases has no other structure of this formula, so none was compared.", "r²SCAN can make the volume of a compound of divalent Eu 5% too small."], "caution": "Some of these results are doubtful; see the notes after them.", "values": {"formation_energy_eV_per_atom": -1.914, "energy_above_hull_meV_per_atom": 6, "cohesive_energy_eV_per_atom": 4.48, "band_gap_eV": 0.0, "states_at_fermi_level_per_eV_per_atom": 0.12, "unenhanced_sommerfeld_coefficient_mJ_per_K2_per_mol_of_atoms": 0.29, "density_g_per_cm3": 6.29, "volume_Å3_per_atom": 29.86, "magnetic_order": "ferromagnetic", "kind_of_order_is_decided_in_this_method": false, "net_moment_μB_per_formula_unit": 13.98, "formation_energy_with_spin_orbit_eV_per_atom": -1.917, "band_gap_with_spin_orbit_eV": 0.0, "states_at_fermi_level_with_spin_orbit_per_eV_per_atom": null, "dimensions_of_bonding": 3, "is_polar": true, "nearest_neighbours_Å": {"Eu–O": 2.45, "Ba–O": 2.78, "Eu–As": 3.23, "Eu–Sb": 3.38}, "neighbours": {"Ba1": "1 O at 2.78 Å, 4 As at 3.54 Å and 1 Sb at 3.55 Å", "Ba2": "1 O at 3.18 Å, 1 As at 3.46 Å and 4 Sb at 3.56 Å", "Eu": "2 O at 2.45 Å (178° apart), 2 As at 3.23 Å, 2 Sb at 3.38 Å and 4 Eu at 3.47 Å", "Sb": "4 Eu at 3.38 Å and 5 Ba (1 at 3.55 and 4 at 3.56 Å)", "As": "4 Eu at 3.23 Å and 5 Ba (1 at 3.46 and 4 at 3.54 Å)", "O": "4 Eu at 2.45 Å and 2 Ba at 2.78 and 3.18 Å [OEu₄Ba₂ octahedron, uneven bonds]"}, "shortest_distances_of_other_pairs_Å": {"Ba–Eu": 3.74}, "lowest_mixture_of_other_formulas": [{"formula": "Ba2Eu2As2O", "space_group": "I4/mmm", "share_of_atoms": 0.5, "formation_energy_eV_per_atom": -1.943, "structure_is_by_analogy": true}, {"formula": "Ba2Eu2Sb2O", "space_group": "I4/mmm", "share_of_atoms": 0.5, "formation_energy_eV_per_atom": -1.897, "structure_is_from": "OQMD"}], "energy_above_that_mixture_meV_per_atom": 6}, "structure": {"cell": {"a": 4.901, "c": 17.407}, "sites": [["Ba", "2a", 0, 0, 0], ["Ba", "2a", 0, 0, 0.3421], ["Eu", "4b", 0, 0.5, 0.1622], ["Sb", "2a", 0, 0, 0.7959], ["As", "2a", 0, 0, 0.5409], ["O", "2a", 0, 0, 0.1595]], "relaxed_in": "r²SCAN+rVV10", "before_relaxation": {"source": "a calculated one from the Open Quantum Materials Database", "space_group": "I4mm", "cell": {"a": 4.888, "c": 17.613}, "sites": [["Ba", "2a", 0, 0, 0], ["Ba", "2a", 0, 0, 0.3395], ["Eu", "4b", 0, 0.5, 0.1621], ["Sb", "2a", 0, 0, 0.7966], ["As", "2a", 0, 0, 0.5402], ["O", "2a", 0, 0, 0.1604]]}}, "notes_on_the_results": {"notes": ["The values with spin–orbit coupling rest on a further run, with no atom moved and the spins started along c. All the others leave it out. The states vary steeply with energy near the Fermi level, so their average can be far from the density at that level itself.", "Another state ties with parallel spins, which are shown by convention.", "Through its 4 As and 1 O, Ba1 shares faces with 4 Eu, edges with 4 Ba, and corners with 9 Ba (Ba–As/O–Ba 78 to 180°) and 8 Eu. Through its 1 As and 1 O, Ba2 shares corners with 5 Ba (Ba–As/O–Ba 78 to 180°) and 8 Eu. Through its 2 As and 2 O, Eu shares faces with 2 Ba, edges with 4 Eu, and corners with 8 Ba and 4 Eu (Eu–As/O–Eu 99 to 178°). That count leaves out Sb.", "The formation energy is relative to bcc Ba, distorted bcc Eu (antiferromagnetic in r²SCAN+rVV10), rhombohedral Sb, grey As and O₂ molecules.", "The magnetic order is undecided, since the lowest states are too close to rank with confidence.", "It has no gap, as the valence and conduction bands overlap, by at least 0.39 eV. r²SCAN puts europium's filled 4f states too high, which often closes a gap, and then makes its magnetic order unreliable. In that functional the crystal's electrons nearly fill whole bands, so the real one may well be a semiconductor.", "With spin–orbit coupling it has no gap, as the valence and conduction bands, of both spins together, overlap by at least 0.11 eV. Without it there is none, as they overlap by at least 0.17 eV. The two overlaps come from different k-points, so a change in them needn't all be the coupling's.", "r²SCAN+rVV10 can choose the wrong magnetic order in a metal."], "on_the_method": {"known_error": "On compounds with a large volume per atom in our tests, it missed measured formation enthalpies by 0.06 eV per atom and volumes by 1.7% on average. Its competing phases and elements may have used any of our builds. Put on one zero, their energies agreed within 0.13 meV per atom in nine of ten, but about one magnetic run in fifty ended in another state."}}, "run_times": {"relaxation_and_ground_state": ["The learned potential PET-OMat, first guess at the structure, which DFT may not use (7 atoms): 8 s on 4 vCPUs (AMD EPYC).", "r²SCAN+rVV10 single point, 8 runs (spin-polarised): from 23 s (7 atoms, 75 k-points) to 40 s (7 atoms, 288 k-points, light settings) on 4 vCPUs (Intel Xeon), summing to 4.2 min.", "r²SCAN+rVV10 single point, 7 runs (spin-polarised): from 11 s (14 atoms, 72 k-points, light settings) to 73 s (28 atoms, 72 k-points, light settings) on 16 vCPUs (Intel Xeon), summing to 3.9 min.", "r²SCAN+rVV10 relaxation (7 atoms, 243 k-points, spin-polarised, 5 steps): 25 s on 16 vCPUs (Intel Xeon).", "r²SCAN+rVV10 single point with band energies, 3 runs (7 atoms, 392 k-points, spin-polarised): from 17 s (bands at 6 k-points) to 59 s (bands at 346 k-points) on 16 vCPUs (Intel Xeon), summing to 1.9 min.", "r²SCAN+rVV10 single point with density of states (7 atoms, 147 k-points, 1,176-point k-mesh for the density of states, spin-polarised): 32 s on 16 vCPUs (Intel Xeon).", "r²SCAN+rVV10+SOC single point with density of states (7 atoms, 147 k-points, 1,176-point k-mesh for the density of states): 80 s on 16 vCPUs (Intel Xeon).", "r²SCAN+rVV10+SOC single point with band energies (7 atoms, 147 k-points, bands at 14 k-points): 32 s on 16 vCPUs (Intel Xeon).", "Together these used 2.6 vCPU-hours."]}}